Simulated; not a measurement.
{"property": "hyperfine couplings of a paramagnetic defect, as ESR and ENDOR would see them", "host": "monoclinic HfO₂", "formula": "HfO2", "defect": "Al on a site of Hf next to an interstitial H", "symbol": "Al_Hf–H_i", "charge": -1, "spin_S": "1/2", "method": "Every coupling is calculated by DFT, and not measured, in the plane-wave PAW program VASP 6.6.1 (a patched build), with the tensors as in Szász, Hornos, Marsman and Gali (Phys. Rev. B 88, 075202). Each is under its method's name: the screened hybrid HSE06; DD-PBE0, an unscreened hybrid with a share of 1/ε∞ = 0.22 of exact exchange (with ε∞ from r²SCAN in our DFT code); the meta-GGA r²SCAN; or the GGA PBEsol. With less exact exchange a trapped carrier tends to spread further. The cell has 144 sites, on r²SCAN's lattice from our DFT code, with the Γ point alone, a cutoff of 400 eV and the PAW files Al_GW, H, Hf_sv and O. The starting structure and the spin came from an earlier search over sites, shapes and spins, in r²SCAN and HSE06 in our DFT code. HSE06 relaxed it at that spin, aiming at forces under 0.05 eV/Å. Each method was then made self-consistent at that one structure and spin, from HSE06's orbitals. The contact term includes VASP's perturbative term for the core's polarisation at O, which VASP finds with a GGA's potential in every method. It leaves out the frozen core's polarisation at Al and Hf. No quadrupole coupling is given for Hf, as the field gradient there depends too much on the PAW file or on spin–orbit coupling. The calculation is scalar-relativistic, with no spin–orbit coupling, and so has no g shift and no orbital term. It has no vibrations either. Nuclear spins, moments and abundances are from EasySpin's table, after Stone (IAEA INDC(NDS)-0658 and 0650).", "lab_check": "Couplings of a host's own d metal, or of a guest like it, with spin in its d shell are hardly checked, and may be as poor as those of other transition metals. For transition-metal guests' own nuclei, the method missed its check against 28 measured couplings: HSE06's median error in a coupling's size was 39%, with 8 within 30%. DD-PBE0's was 39%, r²SCAN's 51% and PBEsol's 48%. Even the 16 d³ and d⁵ ions of V to Fe, which have little orbital moment, were all too small in size in HSE06, by 30 to 57%. The 5 d⁷ and d⁸ ions of Co, Ni and Cu, whose orbital term is left out, were all too large, by 15 to 216%. For nuclei other than transition-metal guests' own, the method passed its check against 73 measured couplings of 45 centres: HSE06's median error in a coupling's size was 7%, with 65 within 30%. DD-PBE0's was 7%, r²SCAN's 10% and PBEsol's 19%. HSE06's median error in 16 measured quadrupole couplings' sizes was 8%, and 58 of 71 centres had the point group of their source's model. Signs weren't checked, and many of the measured values were read from abstracts or from others' tables. Another 8 measured centres have no finished calculation.", "known_error": "In tests in HSE06 on a few centres, the largest coupling of the atom with the most spin changed by up to 7% in a cell twice as large (5 centres, in SiC, AlN, Si₃N₄ and HfO₂), by up to 3% with a higher cutoff and finer grids (9 centres), and by under 1% when relaxed further (10). In the first two of those tests, weaker couplings changed by up to 11% and 6%. All of those were at the Γ point. For five more centres in smaller cells of InGaZnO₄, In₂O₃ and ZnO, three of them at a mean-value point, the higher cutoff and finer grids changed none by over 4%. In narrower gaps the spin reaches further, and the errors are larger: for Se⁺ in Si, in PBEsol, 512 sites on a mesh changed the nearest Si's coupling by about 20%, and a weaker one by over a factor of two. Each PAW file was tested on a few small radicals or free ions, against all-electron X2C in PySCF in the same functional, with the coupling's operator by our own code. Each isotope below has VASP's error in a for the worst test with s-like spin, and for the worst with pure p or d spin, whose a comes from polarisation alone, where there was such a test. Those errors are percentages of the all-electron HSE06 value, and a positive one lies on the side away from zero. With p or d spin, much of r²SCAN's and PBEsol's difference from HSE06 in a is this error in the core's treatment, so b and the atoms' spins compare the functionals more fairly. The field gradients weren't tested in that way. Quadrupole couplings of B, Zn, Ga, Ge and In may be somewhat off. Searching 61 defects again, with three times the random moves, found a lower state at 7 of their 183 stable charges (4%).", "definitions": "Couplings are for H = S·A·I, with the state's whole spin S, and include the sign of the isotope's magnetic moment. The isotropic part a is the contact term. The axial part b is half of the dipolar principal value of largest size, so an axial tensor has a + 2b along its axis and a − b across it. At g = 2, 28.0 MHz splits a line by 1 mT. Vzz is the electric field gradient's principal value of largest size, and η is |Vxx − Vyy|/|Vzz|. In the methods other than HSE06, b and Vzz are from the principal values whose axes lie nearest to HSE06's. An atom's spin is the net spin, in electrons, of all the space that is nearer to it than to any other atom, so a vacancy's is shared among its neighbours. The parts by angular momentum are those within its PAW sphere, which misses much of a diffuse orbital and can take in some of a neighbour's. Places are in Å from the defect's middle. They and the axes are in the Cartesian frame of the primitive cell below. A small v is a vacancy.", "notes": ["In the search this charge was never the lowest, at any Fermi level in the gap, so it would be seen only out of equilibrium, as after light or irradiation.", "Spin lies in the d shell of Hf. Except in high-spin d⁵ and octahedral d³, the missing orbital term can change its couplings by up to a factor of three, or even their sign.", "The quadrupole coupling of Al may be somewhat too small, through its PAW file."], "structure_in_HSE06": {"in_words": "One Al lies 0.39 Å from a 7-fold site of Hf, with 6 O at 1.87 to 2.13 Å and 1 H at 2.25 Å. One H lies between the sites, with 1 O at 0.97 Å. Those two atoms are 2.25 Å apart.", "atoms_as_element_x_y_z_spin": ["Al 0.85 -0.38 -0.63 0.00", "H -0.85 0.38 0.63 0.01", "O -0.26 1.11 0.40 0.00", "O -0.81 -1.25 -0.61 0.00", "O 0.13 0.43 -2.21 0.00", "O 1.88 -1.71 -1.54 0.00", "O 2.32 0.84 -1.18 0.00", "O 1.52 -1.45 0.98 0.00", "O -0.77 0.50 3.03 0.00", "O -3.11 0.87 1.33 0.01", "Hf -2.12 2.55 0.15 0.28", "Hf 0.47 1.99 2.35 0.01", "O -2.70 0.98 -1.28 0.01", "O -1.29 -2.06 2.00 0.00", "Hf -2.50 -0.60 2.77 0.00", "O 2.11 1.07 1.52 0.00"]}, "spin_on_all_atoms_by_element": {"HSE06": {"Al": 0.0, "H": 0.01, "Hf": 0.64, "O": 0.35}, "DD-PBE0": {"Al": 0.0, "H": 0.01, "Hf": 0.64, "O": 0.36}, "r²SCAN": {"Al": 0.0, "H": 0.01, "Hf": 0.64, "O": 0.35}, "PBEsol": {"Al": 0.0, "H": 0.01, "Hf": 0.63, "O": 0.36}}, "isotopes": {"¹H": {"I": "1/2", "γ/2π_MHz/T": 42.577, "natural_abundance_percent": 99.9885, "tests_on_radicals": {"with s-like spin": {"all_electron_a_in_HSE06_MHz": 1440, "VASP's_error_percent": {"HSE06": 0, "r²SCAN": 1, "PBEsol": 0}}}}, "²⁷Al": {"I": "5/2", "γ/2π_MHz/T": 11.103, "Q_barn": 0.1466, "natural_abundance_percent": 100.0, "tests_on_radicals": {"with s-like spin": {"all_electron_a_in_HSE06_MHz": 640, "VASP's_error_percent": {"HSE06": -1, "r²SCAN": -5, "PBEsol": 0}}, "with pure p spin": {"all_electron_a_in_HSE06_MHz": -118, "VASP's_error_percent": {"HSE06": 4, "r²SCAN": 11, "PBEsol": -4}}, "VASP's_error_in_b_in_HSE06_percent": 0}}, "¹⁷⁷Hf": {"I": "7/2", "γ/2π_MHz/T": 1.728, "Q_barn": 3.37, "natural_abundance_percent": 18.6, "tests_on_radicals": {"with pure d spin": "none", "with s-like spin": {"all_electron_a_in_HSE06_MHz": 511, "VASP's_error_percent": {"HSE06": 10, "r²SCAN": 10, "PBEsol": 12}}, "VASP's_error_in_b_in_HSE06_percent": -7}}, "¹⁷O": {"I": "5/2", "γ/2π_MHz/T": -5.774, "Q_barn": -0.0256, "natural_abundance_percent": 0.038, "tests_on_radicals": {"with s-like spin": {"all_electron_a_in_HSE06_MHz": -275, "VASP's_error_percent": {"HSE06": 3, "r²SCAN": 15, "PBEsol": 6}}, "with pure p spin": {"all_electron_a_in_HSE06_MHz": -58.8, "VASP's_error_percent": {"HSE06": 5, "r²SCAN": 69, "PBEsol": 19}}, "VASP's_error_in_b_in_HSE06_percent": 2}}}, "about_the_shells": "No symmetry was imposed on the runs. The approximate point group has those of the crystal's operations that keep the nearby atoms within 0.07 Å (0.2 Å in a flexible network, if its bonds match), and the main spins and their couplings within 15%, in HSE06 or on a mesh if one was run. Spins and tensors are averaged over it, since the supercell and its k-point often have less symmetry than the defect. Where they split like nuclei by more than that, the group found is too low. A shell is the nuclei of one element that lie about as far from the defect's middle and whose principal values match within about 5% of the largest, by symmetry or by chance. Its values are their mean, and its place, neighbours and axis are those of one of them. Only the defect's own atoms, those with the most spin and the most strongly coupled are given, and none that lies nearly as close to the defect's image in the next cell. The values are for one frozen structure, whose spin can be gathered on fewer atoms than ESR finds. A real centre that hops or tunnels between like distortions shows their average, and one on another of the host's sites may differ.", "approximate_point_group": "C1", "shells": [{"nucleus": "¹H", "count": 1, "role": "the defect's own", "place_Å": "-0.85 0.38 0.63", "from_the_nearest_atom_with_the_most_spin_Å": 2.56, "neighbours": "1 O at 0.97 Å and 1 Hf at 2.56 Å", "spin_on_each_atom": {"HSE06": 0.007, "DD-PBE0": 0.007, "r²SCAN": 0.006, "PBEsol": 0.007}, "spin_in_its_sphere_in_HSE06": {"s": 0.001}, "isotropic_a_MHz": {"HSE06": 2.28, "DD-PBE0": 2.29, "r²SCAN": 2.51, "PBEsol": 2.52}, "axial_b_MHz": {"HSE06": 1.92, "DD-PBE0": 1.89, "r²SCAN": 1.73, "PBEsol": 1.54}, "principal_values_in_HSE06_MHz": [6.12, 0.7, 0.02], "axis_of_b_in_HSE06": "-0.51 0.84 -0.20"}, {"nucleus": "²⁷Al", "count": 1, "role": "the defect's own", "place_Å": "0.85 -0.38 -0.63", "from_the_nearest_atom_with_the_most_spin_Å": 4.24, "neighbours": "6 O at 1.87 to 2.13 Å", "spin_on_each_atom": {"HSE06": 0.0, "DD-PBE0": 0.0, "r²SCAN": 0.0, "PBEsol": 0.0}, "isotropic_a_MHz": {"HSE06": 0.54, "DD-PBE0": 0.52, "r²SCAN": 0.45, "PBEsol": 0.4}, "axial_b_MHz": {"HSE06": 0.11, "DD-PBE0": 0.11, "r²SCAN": 0.1, "PBEsol": 0.09}, "principal_values_in_HSE06_MHz": [0.76, 0.45, 0.39], "axis_of_b_in_HSE06": "-0.59 0.77 0.25", "quadrupole_coupling_eQVzz/h_MHz": {"HSE06": 6.04, "DD-PBE0": 6.02, "r²SCAN": 5.74, "PBEsol": 5.83}, "η_in_HSE06": 0.67}, {"nucleus": "¹⁷⁷Hf", "count": 1, "role": "the one with the most spin in HSE06", "place_Å": "-2.12 2.55 0.15", "neighbours": "7 O at 2.05 to 2.36 Å and 1 H at 2.56 Å", "spin_on_each_atom": {"HSE06": 0.283, "DD-PBE0": 0.277, "r²SCAN": 0.26, "PBEsol": 0.221}, "spin_in_its_sphere_in_HSE06": {"s": 0.002, "p": 0.003, "d": 0.25}, "isotropic_a_MHz": {"HSE06": -17.5, "DD-PBE0": -15.0, "r²SCAN": -19.5}, "axial_b_MHz": {"HSE06": 6.77, "DD-PBE0": 6.88, "r²SCAN": 5.0, "PBEsol": 6.0}, "principal_values_in_HSE06_MHz": [-28.9, -19.6, -3.95], "axis_of_b_in_HSE06": "-0.02 1.00 0.08"}, {"nucleus": "¹⁷⁷Hf", "count": 1, "place_Å": "-4.21 5.02 -0.29", "from_the_nearest_atom_with_the_most_spin_Å": 3.26, "neighbours": "7 O at 2.07 to 2.23 Å", "spin_on_each_atom": {"HSE06": 0.143, "DD-PBE0": 0.142, "r²SCAN": 0.137, "PBEsol": 0.128}, "spin_in_its_sphere_in_HSE06": {"s": 0.001, "p": 0.002, "d": 0.119}, "isotropic_a_MHz": {"HSE06": -17.5, "DD-PBE0": -16.6, "r²SCAN": -24.3, "PBEsol": -10.2}, "axial_b_MHz": {"HSE06": 5.05, "DD-PBE0": 5.16, "r²SCAN": 4.35, "PBEsol": 4.84}, "principal_values_in_HSE06_MHz": [-23.4, -21.8, -7.45], "axis_of_b_in_HSE06": "0.98 -0.19 0.07"}, {"nucleus": "¹⁷⁷Hf", "count": 1, "place_Å": "-4.70 1.99 2.32", "from_the_nearest_atom_with_the_most_spin_Å": 3.43, "neighbours": "7 O at 2.05 to 2.24 Å", "spin_on_each_atom": {"HSE06": 0.029, "DD-PBE0": 0.03, "r²SCAN": 0.033, "PBEsol": 0.036}, "spin_in_its_sphere_in_HSE06": {"s": 0.001, "d": 0.028}, "isotropic_a_MHz": {"HSE06": 20.2, "DD-PBE0": 20.4, "r²SCAN": 15.3, "PBEsol": 17.8}, "axial_b_MHz": {"HSE06": -1.0, "DD-PBE0": -1.03, "r²SCAN": -0.99, "PBEsol": -1.2}, "principal_values_in_HSE06_MHz": [21.4, 21.0, 18.2], "axis_of_b_in_HSE06": "-0.29 0.59 0.76"}, {"nucleus": "¹⁷O", "count": 1, "place_Å": "-3.76 3.51 1.16", "from_the_nearest_atom_with_the_most_spin_Å": 2.16, "neighbours": "4 Hf at 2.12 to 2.28 Å", "spin_on_each_atom": {"HSE06": 0.087, "DD-PBE0": 0.087, "r²SCAN": 0.082, "PBEsol": 0.074}, "spin_in_its_sphere_in_HSE06": {"p": 0.02}, "isotropic_a_MHz": {"HSE06": -3.53, "DD-PBE0": -3.44, "r²SCAN": -8.55, "PBEsol": -0.5}, "core's_part_of_a_in_HSE06_MHz": 3.9, "axial_b_MHz": {"HSE06": -6.78, "DD-PBE0": -6.76, "r²SCAN": -6.51, "PBEsol": -5.66}, "principal_values_in_HSE06_MHz": [-17.1, 3.92, 2.57], "axis_of_b_in_HSE06": "0.70 0.65 -0.30", "quadrupole_coupling_eQVzz/h_MHz": {"HSE06": -0.43, "DD-PBE0": -0.43, "r²SCAN": -0.47, "PBEsol": -0.45}, "η_in_HSE06": 0.99}, {"nucleus": "¹⁷⁷Hf", "count": 1, "place_Å": "-2.46 4.57 2.70", "from_the_nearest_atom_with_the_most_spin_Å": 3.27, "neighbours": "7 O at 2.06 to 2.28 Å", "spin_on_each_atom": {"HSE06": 0.098, "DD-PBE0": 0.098, "r²SCAN": 0.095, "PBEsol": 0.095}, "spin_in_its_sphere_in_HSE06": {"p": 0.001, "d": 0.08}, "isotropic_a_MHz": {"HSE06": -9.61, "DD-PBE0": -8.8, "r²SCAN": -14.1}, "axial_b_MHz": {"HSE06": 2.67, "DD-PBE0": 2.76, "r²SCAN": 2.22, "PBEsol": 2.83}, "principal_values_in_HSE06_MHz": [-13.6, -11.0, -4.27], "axis_of_b_in_HSE06": "-0.49 -0.13 0.86"}, {"nucleus": "¹⁷O", "count": 1, "place_Å": "-3.13 6.10 1.34", "from_the_nearest_atom_with_the_most_spin_Å": 3.87, "neighbours": "4 Hf at 2.13 to 2.24 Å", "spin_on_each_atom": {"HSE06": 0.046, "DD-PBE0": 0.046, "r²SCAN": 0.044, "PBEsol": 0.043}, "spin_in_its_sphere_in_HSE06": {"p": 0.011}, "isotropic_a_MHz": {"HSE06": -2.08, "DD-PBE0": -2.04, "r²SCAN": -4.93, "PBEsol": -0.44}, "core's_part_of_a_in_HSE06_MHz": 2.19, "axial_b_MHz": {"HSE06": -3.66, "DD-PBE0": -3.69, "r²SCAN": -3.62, "PBEsol": -3.43}, "principal_values_in_HSE06_MHz": [-9.39, 1.8, 1.36], "axis_of_b_in_HSE06": "0.85 -0.20 -0.49", "quadrupole_coupling_eQVzz/h_MHz": {"HSE06": -0.9, "DD-PBE0": -0.89, "r²SCAN": -0.82, "PBEsol": -0.8}, "η_in_HSE06": 0.05}], "agreement_between_methods": {"about": "Each is against HSE06. The overlap is 1 − Σ|s − s′|/Σ(|s| + |s′|) over all atoms, and is 1 where their spins are the same. The counts and the mean are over the shells above that have a principal value of 5 MHz or more in HSE06, and the mean is of the changes' sizes, in the principal value whose axis lies nearest to that of HSE06's largest. DD-PBE0 has nearly HSE06's share of exact exchange in this host, so their agreement is little test.", "DD-PBE0": {"overlap_of_the_atoms'_spins": 0.99, "shells_with_the_same_sign_of_a": "7 of 7", "same_strongest_shell": true, "mean_change_in_the_largest_principal_value_percent": 3}, "r²SCAN": {"overlap_of_the_atoms'_spins": 0.95, "shells_with_the_same_sign_of_a": "7 of 7", "same_strongest_shell": false, "mean_change_in_the_largest_principal_value_percent": 20}, "PBEsol": {"overlap_of_the_atoms'_spins": 0.89, "shells_with_the_same_sign_of_a": "6 of 7", "same_strongest_shell": false, "mean_change_in_the_largest_principal_value_percent": 31}}, "host_crystal": {"space_group": "P2_1/c", "primitive_cell_Å": ["5.1136 0.0000 -0.0068", "0.0000 5.1816 0.0000", "-0.8647 0.0000 5.2237"], "supercell_matrix": [[-1, 2, -1], [1, 2, 1], [2, -1, -1]], "nearest_image_Å": 12.4}, "run_times": ["a rough start in PBEsol or PBEsol+U, an HSE06 relaxation, and the couplings in HSE06 and then in the three other methods, in VASP (145 atoms): 8,555 s on 16 vCPUs (AMD EPYC)."]}